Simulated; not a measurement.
{"formula": "La2O2S", "space_group": "P-3m1", "property": "an insulator's gap by GW with its levels iterated, and r²SCAN's screening held", "method": {"name": "evGW₀, starting from the crystal as relaxed in r²SCAN", "program": "VASP 6.6.1; our DFT code", "as_run": ["evGW₀, by VASP on top of our DFT code's G₀W₀, on the structure that r²SCAN relaxed in our DFT code, without spin–orbit coupling or phonons. The levels in G are iterated, while the orbitals and the screening stay r²SCAN's."], "by_quantity": ["band gap, least direct gap: evGW₀"], "in_general": "The quasiparticle levels are put back into the Green's function until they reproduce themselves, while the orbitals and the screening stay r²SCAN's. That suits s and p semiconductors, and fails where r²SCAN's bands are poor. Spin–orbit coupling and phonons are left out. On nine simple solids it missed measured gaps, with phonons' effect removed, by 0.1 eV on average and 0.4 at worst. Our DFT code calculates the first step and VASP the further cycles. Our own scripts extrapolate the first step in plane waves and k-points, add the cycles' change, and interpolate onto denser bands.", "caveats": ["r²SCAN puts the empty f levels of La among the d levels and mixes the two, which GW on fixed orbitals can't undo. Where those states form the conduction bottom, the gap can come out too wide. In our tests on eleven such crystals, a start from HSE06 gave from 0.7 eV less to 0.5 more than one from r²SCAN, and 0.2 less in the median, where in other wide gaps it gives 0.2 to 0.5 more."]}, "notes": ["evGW₀, by VASP on top of our DFT code's G₀W₀, on the structure that r²SCAN relaxed in our DFT code, without spin–orbit coupling or phonons. The levels in G are iterated, while the orbitals and the screening stay r²SCAN's.", "r²SCAN puts the empty f levels of La among the d levels and mixes the two, which GW on fixed orbitals can't undo. Where those states form the conduction bottom, the gap can come out too wide. In our tests on eleven such crystals, a start from HSE06 gave from 0.7 eV less to 0.5 more than one from r²SCAN, and 0.2 less in the median, where in other wide gaps it gives 0.2 to 0.5 more."], "structure": {"cell": {"a": 4.059, "c": 6.963}, "sites": [["La", "2d", "1/3", "2/3", 0.2807], ["O", "2d", "1/3", "2/3", 0.6277], ["S", "1a", 0, 0, 0]], "relaxed_in": "r²SCAN", "starting_structure": "a measured one from the Crystallography Open Database"}, "values": {"band_gap_by_evGW₀_in_eV": 5.0, "least_direct_gap_by_evGW₀_in_eV": 5.75}, "notes_on_the_results": {"notes": ["Band gap by evGW₀: 5.00 eV, indirect, from A to K. The least direct gap is 5.75 eV, at K.", "Between the two edge states r²SCAN gives a gap of 3.38 eV, one step of GW from it gives 4.68 and evGW₀ gives 5.00.", "One step keeps only the share Z of the correction, 0.78 at the top and 0.82 at the bottom, and iterating the levels restores part of the rest.", "Convergence: the first step is our DFT code's, extrapolated in its k-mesh and basis, with a remainder that is fitted to higher cutoffs in small cells. What the cycles add to it is VASP's, on 24 k-points with the screening cut off at 100 eV. The numerical error is about ±0.12 eV, its largest part from the first step's extrapolations."], "on_the_method": {"caveats": ["The numerical error is about ±0.12 eV, its largest part from the first step's extrapolations."], "uncertainty_of_the_calculation": {"band gap": "0.12 eV"}}}, "run_times": {"this_calculation": ["Our DFT code, G₀W₀@r²SCAN quasiparticle energies with their ground state, 5 runs (5 atoms): from 6 s (2×2×2 k-mesh, 246 bands, 100 eV screening cutoff) to 27 s (2×2×2 k-mesh, 966 bands, 260 eV screening cutoff) on 4 vCPUs, summing to 77 s.", "Our DFT code, G₀W₀@r²SCAN quasiparticle energies with their ground state (5 atoms, 2×2×2 k-mesh, 1,824 bands, 400 eV screening cutoff): 28 s on 16 vCPUs (AMD EPYC).", "Our DFT code, r²SCAN single point with band energies (5 atoms, 144 k-points, bands at 9 k-points): 4 s on 4 vCPUs (Intel Xeon)."]}}